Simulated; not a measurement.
{"formula": "NiTe2", "space_group": "P-3m1", "property": "sound speeds, the Debye temperature, and rough estimates of the thermal conductivity", "method": {"name": "Christoffel's equation for sound, starting from the crystal as relaxed in r²SCAN+D3", "program": "dft", "run_in": "r²SCAN+D3", "by_quantity": ["Debye temperature, longitudinal speed of sound, transverse speed of sound: r²SCAN+D3, from the elastic constants"], "in_general": "The elastic constants, from strained cells in the ground state's own method, give the speeds and the Debye temperature. Cahill's model gives the conductivity of a glass, and Slack's formula a rough one for the crystal, with no scattering calculated and the anharmonicity guessed from Poisson's ratio. In our test on 51 measured crystals, with r²SCAN's elastic constants, Slack's was typically off by a factor of 2.6, either way. The ground state's own program gives the stresses. Our own scripts fit the elastic constants to them, and apply the published formulas."}, "structure": {"cell": {"a": 3.846, "c": 5.251}, "sites": [["Ni", "1a", 0, 0, 0], ["Te", "2d", "1/3", "2/3", 0.2474]], "relaxed_in": "r²SCAN+D3", "starting_structure": "a measured one from the Crystallography Open Database"}, "values": {"longitudinal_sound_speed_of_a_polycrystal_in_km/s": 3.49, "shear_sound_speed_of_a_polycrystal_in_km/s": 1.92, "Debye_mean_of_the_sound_speeds_in_km/s": 2.03, "highest_sound_speed_in_any_direction_in_km/s": 4.34, "lowest_sound_speed_in_any_direction_in_km/s": 1.41, "acoustic_impedance_of_a_polycrystal_in_MRayl": 27.0, "Debye_temperature_from_the_elastic_constants_in_K": 215, "least_lattice_thermal_conductivity_at_300_K_by_Cahill's_model_in_W/(m_K)": 0.49, "lattice_thermal_conductivity_at_300_K_by_Slack's_formula_in_W/(m_K)": null}, "notes_on_the_results": {"notes": ["Sound, from the elastic constants by the DFT code's r²SCAN+D3: in a polycrystal 3.49 km/s lengthwise and 1.92 in shear, from a bulk modulus of 56.4 GPa, a shear modulus of 28.5 GPa and a density of 7.75 g/cm³. Its acoustic impedance is 27.0 MRayl.", "The three waves' speeds in km/s are 4.31, 2.57 and 1.41 along a; 2.77, 1.53 and 1.53 along c. Over all directions they range from 1.41 to 4.34.", "Debye temperature: 215 K, from a mean speed of 2.03 km/s, which is over the single crystal's directions and weights the slowest waves most.", "Cahill's model gives 0.49 W/(m K) at 300 K for the conductivity that its lattice would have as a glass, which is roughly the least that it could have.", "In r²SCAN+D3 it is a metal, whose electrons carry and scatter heat, so Slack's estimate is left out."]}, "run_times": {"this_calculation": ["r²SCAN+D3 relaxation in a fixed cell for the elastic constants, 4 runs (3 atoms, 5,054 k-points): from 62 s (5 steps) to 92 s (4 steps) on 16 vCPUs (AMD EPYC), summing to 4.7 min."]}}